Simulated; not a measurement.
{"material": "amorphous As₁₆Ge₉Se₄₆Te₂₉", "family": "selector and phase-change alloys", "design": {"base": "Se", "second": "Ge", "second_percent": 9, "third": "As", "third_percent": 16, "fourth": "Te", "fourth_percent": 29}, "nominal_atomic_percent": {"As": 16.0, "Ge": 9.0, "Se": 46.0, "Te": 29.0}, "method": "One cell of this glass, which learned potentials quenched from the melt and DFT then relaxed. One cell's values scatter about the glass's. The melts were cooled under a load, which was chosen to bring six trial glasses near their measured densities. So fast a quench leaves more disorder than a real glass has, and the composition may really crystallise or unmix. VASP then calculated the cells in r²SCAN+rVV10 at one k-point, without spin. A cell counts as relaxed if no force is over 0.15 eV/Å. A learned potential proposes how the ions follow a strain or a field, and directions in which it slides are pinned. That can leave one cell's modulus a fifth too high. The moduli are Voigt's averages, an upper bound. Neighbours are counted within 0.4 Å of the sum of their covalent radii but not across four-membered rings, and their means are over the atoms. The mean bond length averages each kind of bond's median. The formation energy is from the elements' crystals and molecules, whose runs had their own cutoff and k-meshes, with no correction. The electrons' responses are plain r²SCAN's. The spectrum is of independent electrons on a finer mesh, with the empty bands raised by HSE06's shift. Tauc's line is fitted where α is 100,000 to 400,000 per cm. The index is at 1550 nm, from that spectrum alone. The index leaves out the defects' absorption, below the Tauc gap or under 0.25 eV in r²SCAN. A nearly gapless cell's index can be a fifth from the others'.", "check_against_measurements": {"summary": "Against measurements on chalcogenide films and glasses, this method's mean error, and its root-mean-square error in a change, were: density 3% low and 4% (32 cases, and 1 with no value); Young's modulus 14% low and 20% (32 cases); index 7% high and 11% (18 cases); dielectric constant κ 4% high and 24% (8 cases, and 2 with no value); Tauc gap 22% low and 29% (27 cases). Over amorphous materials of all sorts, they were 1% high and 2% for 50 bond lengths, and 1% high and 13% for 53 coordination numbers. Between like materials the Tauc gap did no better than predicting no change. There were too few cases to judge dielectric constant κ. No formation energy or thermal conductivity was compared.", "properties": {"density": {"bar": "met", "least_change_taken_as_resolved": "10%"}, "Young's modulus": {"bar": "missed, with an error in a change of 20%, against a bar of 13% and 44% for predicting no change", "least_change_taken_as_resolved": "22%"}, "refractive index": {"bar": "missed, with an error in a change of 11%, against a bar of 3.5% and 22% for predicting no change", "least_change_taken_as_resolved": "13%"}, "mean bond length": {"bar": "missed, with an error in a change of 2.7% among films, against a bar of 2% and 22% for predicting no change", "least_change_taken_as_resolved": "4%"}, "mean coordination number": {"bar": "missed, with an error in a change of 13% (15% among films), against a bar of 10% and 69% for predicting no change", "least_change_taken_as_resolved": "17%"}}, "failed": {"Tauc gap, between like materials": "an error in a change of 29%, against a bar of 9% and 24% for predicting no change"}}, "atoms_in_the_cell": {"As": 16, "Ge": 9, "Se": 46, "Te": 29}, "density_g_per_cm3": 4.836, "youngs_modulus_gpa": 18.14, "mean_coordination": 2.36, "mean_bond_length_angstrom": 2.513, "formation_energy_ev_per_atom": -0.023, "static_dielectric_constant": 13.715, "refractive_index": 3.171, "tauc_gap_ev": 1.157, "bulk_modulus_gpa": 15.09, "shear_modulus_gpa": 6.979, "electronic_dielectric_constant": 9.352, "hse06_gap_between_levels_at_gamma_ev": 1.138, "failures": [], "structure_from_the_learned_potential": {"cubic_cell_side_angstrom": 14.795, "positions_angstrom": {"As": [[6.692, 3.03, 8.985], [10.986, 14.121, 14.212], [6.822, 5.3, 0.817], [8.024, 14.013, 3.666], [2.153, 11.34, 11.927], [13.025, 3.905, 13.292], [9.652, 0.134, 9.949], [14.422, 3.577, 5.777], [3.932, 2.966, 11.456], [11.555, 3.024, 10.644], [2.949, 8.518, 5.529], [10.081, 11.534, 11.952], [5.108, 0.612, 2.35], [0.001, 7.055, 4.547], [0.082, 1.358, 0.171], [2.401, 8.548, 10.778]], "Ge": [[9.033, 10.377, 4.448], [0.393, 2.479, 9.671], [0.313, 7.832, 8.255], [6.99, 5.09, 6.116], [9.309, 4.974, 12.859], [9.35, 13.483, 6.863], [10.676, 8.168, 11.908], [1.315, 8.475, 14.215], [12.513, 9.665, 4.519]], "Se": [[9.785, 0.13, 5.03], [6.054, 0.415, 4.521], [7.464, 9.962, 2.727], [10.711, 6.664, 13.798], [0.43, 12.069, 10.489], [5.442, 6.228, 4.685], [11.835, 10.05, 12.721], [11.684, 13.394, 12.011], [13.905, 6.436, 6.735], [8.495, 0.676, 1.797], [10.835, 1.86, 8.67], [11.442, 9.13, 6.603], [7.075, 5.723, 13.219], [0.146, 4.794, 3.713], [14.648, 10.73, 4.608], [9.874, 4.822, 10.508], [0.437, 1.44, 4.966], [3.788, 6.415, 6.387], [7.817, 14.585, 8.388], [4.706, 11.526, 9.632], [11.04, 11.274, 3.569], [8.681, 6.327, 2.017], [2.936, 13.457, 12.89], [14.254, 7.076, 13.817], [9.607, 12.311, 0.257], [0.072, 13.762, 14.705], [12.79, 7.636, 3.302], [1.75, 6.502, 9.624], [13.559, 9.119, 9.498], [2.778, 14.556, 2.537], [12.125, 2.861, 5.508], [3.21, 7.75, 12.919], [13.52, 4.199, 9.764], [4.821, 2.955, 2.653], [5.651, 3.267, 6.824], [1.726, 8.653, 1.8], [13.428, 1.584, 13.053], [0.49, 10.615, 13.567], [1.676, 9.529, 7.335], [1.683, 2.027, 11.709], [4.966, 1.519, 9.823], [2.01, 3.362, 8.141], [9.603, 8.259, 5.437], [7.948, 11.67, 6.147], [11.245, 12.831, 8.018], [8.544, 3.896, 4.704]], "Te": [[12.731, 12.922, 1.012], [6.06, 10.894, 13.453], [1.581, 13.756, 8.763], [4.806, 8.969, 9.697], [8.095, 1.472, 11.78], [9.739, 2.595, 13.813], [11.847, 7.159, 9.797], [0.699, 4.876, 13.214], [8.304, 8.884, 11.186], [14.005, 0.362, 8.767], [4.968, 10.11, 6.096], [8.938, 8.653, 1.051], [7.76, 6.63, 8.094], [3.01, 6.09, 2.104], [9.783, 10.823, 9.418], [3.387, 3.503, 0.554], [7.385, 13.59, 0.384], [0.426, 10.99, 2.137], [2.484, 1.316, 6.609], [4.522, 11.528, 3.832], [10.846, 4.99, 4.738], [5.197, 7.346, 0.979], [12.961, 1.606, 1.964], [4.817, 1.686, 13.569], [12.226, 4.107, 1.052], [6.029, 5.477, 9.898], [3.97, 12.283, 0.056], [6.367, 12.558, 11.362], [2.591, 13.352, 4.738]]}}, "structure_relaxed_by_dft": {"cubic_cell_side_angstrom": 14.665, "positions_angstrom": {"As": [[6.565, 3.188, 8.916], [10.851, 13.785, 14.431], [6.76, 4.97, 0.803], [7.842, 13.866, 3.783], [2.11, 11.257, 11.698], [12.981, 3.863, 13.063], [9.638, 0.24, 9.892], [14.132, 3.307, 5.669], [3.726, 3.24, 11.238], [11.448, 3.005, 10.406], [2.807, 8.641, 5.372], [9.836, 11.298, 12.061], [5.075, 1.028, 2.482], [0.003, 6.906, 4.627], [0.328, 1.205, 14.428], [2.549, 8.584, 10.403]], "Ge": [[8.792, 10.045, 4.544], [0.319, 2.499, 9.317], [0.254, 7.842, 8.144], [6.916, 5.152, 6.106], [9.332, 4.828, 12.835], [9.277, 13.169, 6.958], [10.628, 7.991, 11.983], [1.684, 8.275, 13.913], [12.279, 9.402, 4.57]], "Se": [[9.652, 0.004, 5.163], [5.939, 0.534, 4.647], [7.285, 9.496, 2.786], [10.781, 6.456, 13.832], [0.389, 11.919, 10.21], [5.525, 6.502, 4.639], [11.68, 9.909, 12.845], [11.504, 13.229, 12.252], [13.799, 6.246, 6.778], [8.433, 0.625, 1.929], [10.589, 1.982, 8.418], [11.287, 8.907, 6.709], [7.084, 5.566, 13.108], [0.448, 4.672, 3.89], [14.337, 10.624, 4.321], [9.745, 4.784, 10.451], [0.635, 1.456, 4.627], [3.768, 6.569, 6.286], [7.751, 14.294, 8.516], [4.744, 11.634, 9.471], [10.761, 10.93, 3.576], [8.623, 5.921, 2.106], [2.589, 13.483, 12.681], [0.128, 6.632, 14.627], [9.424, 11.994, 0.512], [0.149, 13.473, 14.555], [12.606, 7.332, 3.391], [1.911, 6.546, 9.272], [13.373, 9.074, 9.447], [2.732, 0.11, 2.294], [11.975, 2.577, 4.765], [3.442, 7.593, 12.432], [13.371, 4.259, 9.58], [4.555, 3.336, 2.849], [5.401, 3.469, 6.813], [2.571, 9.191, 1.285], [13.243, 1.501, 12.786], [0.429, 10.104, 13.039], [1.459, 9.624, 7.186], [1.571, 2.1, 11.373], [4.898, 1.666, 9.871], [1.941, 3.376, 7.76], [9.47, 7.944, 5.546], [7.81, 11.388, 6.279], [11.2, 12.584, 8.111], [8.462, 3.63, 5.147]], "Te": [[12.867, 13.084, 1.572], [5.774, 10.945, 13.415], [1.555, 13.623, 8.524], [4.913, 9.086, 9.256], [7.978, 1.488, 11.687], [9.646, 2.413, 13.723], [11.698, 7.09, 9.788], [0.856, 4.691, 13.023], [8.231, 8.766, 11.351], [13.833, 0.343, 8.497], [4.752, 10.311, 5.931], [8.958, 8.266, 1.24], [7.718, 6.661, 8.112], [3.318, 7.061, 2.497], [9.72, 10.617, 9.523], [2.955, 3.561, 0.769], [7.297, 13.468, 0.427], [14.188, 10.568, 1.784], [2.512, 1.228, 6.445], [4.601, 11.469, 3.457], [10.726, 4.853, 4.742], [5.318, 7.127, 0.589], [13.425, 1.683, 1.871], [4.425, 2.079, 13.539], [12.331, 4.053, 0.969], [5.894, 5.556, 9.894], [3.903, 12.669, 0.02], [6.414, 12.479, 11.258], [2.488, 13.152, 4.211]]}}, "run_times": ["melt and quench on a learned NEP in LAMMPS, and an anneal on PET-MAD-S 1.6, 6 runs (100 atoms): 951 to 1,105 s each on 4 vCPUs (AMD EPYC).", "r²SCAN+rVV10 relaxation in VASP, 6 runs (100 atoms): 941 to 2,467 s each on 16 vCPUs (AMD EPYC, Intel Xeon).", "r²SCAN response to a field in VASP, with no result, 2 runs: 71 to 138 s each on 16 vCPUs (AMD EPYC, Intel Xeon).", "r²SCAN+rVV10 elastic constants in VASP, 6 runs (100 atoms): 638 to 1,170 s each on 16 vCPUs (AMD EPYC, Intel Xeon).", "HSE06 levels in VASP, 4 runs (100 atoms): 174 to 357 s each on 16 vCPUs (AMD EPYC).", "r²SCAN optical spectrum in VASP, 4 runs (100 atoms): 460 to 1,349 s each on 16 vCPUs (AMD EPYC, Intel Xeon).", "r²SCAN response to a field in VASP, 2 runs (100 atoms): 3,323 to 3,594 s each on 16 vCPUs (AMD EPYC).", "r²SCAN+rVV10 force constants in VASP, 2 runs (100 atoms): 645 to 959 s each on 16 vCPUs (AMD EPYC, Intel Xeon)."]}